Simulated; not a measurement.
{"formula": "CaGdCuS3", "space_group": "Cmcm", "property": "magnetic ground state among collinear orders", "method": {"name": "r²SCAN", "program": "dft", "known_error": "On compounds whose moments are Gd's in our tests, it told rightly whether a magnet has a net moment or is an antiferromagnet in 74 of 88, and gave a net moment to 14 of the 68 antiferromagnets. Its competing phases and elements may have used any of our builds. Put on one zero, their energies agreed within 0.13 meV per atom in nine of ten, but about one magnetic run in fifty ended in another state."}, "notes": ["The moments are spins alone, and a site's is that within a sphere whose radius is about 0.4 of its atom's shortest bond.", "The gap in r²SCAN is typically 20 to 30% too narrow, by our tests."], "caution": "Some of these results are doubtful; see the notes after them.", "structure": {"cell": {"a": 3.865, "b": 12.571, "c": 10.37}, "sites": [["Ca", "4c", 0, 0.2461, 0.25], ["Gd", "4a", 0, 0, 0], ["Cu", "4c", 0, 0.5231, 0.25], ["S", "4c", 0, 0.9145, 0.25], ["S", "8f", 0, 0.3591, 0.5791]], "relaxed_in": "r²SCAN", "starting_structure": "a calculated one from the Alexandria database"}, "values": {"magnetic_order": "antiferromagnetic", "kind_of_order_is_decided_in_this_method": false, "net_moment_μB_per_formula_unit": 0.0, "site_moments_μB": {"Gd": [6.96, -6.96]}, "list_of_orders": [{"order": "spins opposed in none of the Gd–Gd pairs at 3.86 Å, all at 5.18 Å and all at 6.58 Å", "energy_meV_per_magnetic_atom": -0.4}, {"order": "the ground state's order (spins opposed in none of the Gd–Gd pairs at 3.86 Å, all at 5.18 Å and none at 6.58 Å)", "energy_meV_per_magnetic_atom": -0.4}, {"order": "spins opposed in all of the Gd–Gd pairs at 3.86 Å, all at 5.18 Å and half at 6.58 Å", "energy_meV_per_magnetic_atom": -0.4}, {"order": "spins opposed in all of the Gd–Gd pairs at 3.86 Å, half at 5.18 Å and half at 6.58 Å", "energy_meV_per_magnetic_atom": -0.4}, {"order": "parallel spins", "energy_meV_per_magnetic_atom": 0}]}, "ground_state": {"method": "r²SCAN", "program": "dft", "energy_above_hull_meV_per_atom": 8}, "notes_on_the_results": {"notes": ["By their coarse meshes of k-points, the list's energies can be several meV off.", "The lowest orders that were compared lie within 1 meV per magnetic atom of each other, so in this method the crystal would order only below about 10 K, if at all, unless other pairs of spins couple more strongly.", "The magnetic order is undecided, since the lowest states are too close to rank with confidence. One of them has a net moment of 7.0 μB per formula unit, and the values are for another. Spins are parallel out to 3.86 Å, and opposed in all of the Gd–Gd pairs at 5.18 Å and in all at 6.47 Å. The spins form alternating (001) layers, 5.2 Å apart.", "This is the lowest state found from nine collinear starts. The list's distances and energies, per Gd, are from rougher runs with fewer k-points, on the structure relaxed from parallel spins. With the full k-points, and relaxed only where that promised a gain, this state lies 0.4 meV per Gd below parallel spins. Relaxing this order promised next to no gain, so its structure is the one to which the parallel start relaxed. The gap depends on the order: in r²SCAN and on the same k-points, another state, with a net moment of 7.0 μB per formula unit, has a gap that is 0.23 eV narrower. In the rougher runs, an opposed order at −0.4 meV per Gd has a gap in r²SCAN that is 0.29 eV wider than parallel spins'. The list leaves out further states, from −0.3 up."]}}